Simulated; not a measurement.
{"series": "MoCp(CO)2* → Mo(CO)2* + (Cp)* (Cp is cyclopentadienyl, C5H5) on Mo(110)", "what_changes": "the layer that covers the face", "about": "These values are gathered from the members' own records, and the series may have further members that aren't given here. A pair of members is compared in the methods that have both. The methods disagree on it if two put it in opposite orders, each by more than any stated margin, and it's otherwise too close to tell if one is within that margin. Signs are counted likewise. A percentage is null where the mean size is within the margin. Agreement between methods doesn't show that they're right.", "quantities": [{"quantity": "the top above the reactants, in eV", "methods_and_checks": ["Plane-wave PAW DFT. rev-vdW-DF2 made the structures and vibrations, from starts that learned potentials proposed, and r²SCAN+rVV10, optB88-vdW and RPBE are single points on those structures. optB88-vdW is close kin to rev-vdW-DF2, so their agreement shows little. RPBE has no dispersion, so it binds large fragments too weakly, to the slab and to each other. A star marks what is adsorbed. Energies are electronic, with no zero-point energy unless they say so. PET-MAD ran with D3 dispersion. A covered cell keeps its whole layer, and no barrier to getting through that is counted. Against 15 barriers of small molecules on Ru, Rh, Ir and NiAl, derived from measurements (three are those of functionals that match molecular beams, one of them RPBE), the mean absolute error was 0.41 eV (46% of the mean size) in rev-vdW-DF2, 0.50 (55%) in r²SCAN+rVV10, 0.35 (39%) in optB88-vdW and 0.16 (18%) in RPBE. On average rev-vdW-DF2 put the 7 from the gas 0.56 eV (77%) too low, the 5 splittings on the surface 0.29 eV (31%) too low and the 3 recombinations 0.28 eV (22%) too high. In rev-vdW-DF2, 29 differences between them of over 0.2 eV (0.87 on average) were 58% off, and 86% had the right sign. So rev-vdW-DF2 missed our pass mark (0.2 eV and 25%, with differences under 50% off and 85% right in sign). RPBE met it. Trends between faces are barely tested. No measured case had a halogen, a precursor or a large ligand, or was on Mo or a silicide. That check is of clean faces. Among spectators only two values were checked, water's binding among O on Ru and CO's barrier to burning among O on Rh (with 0.44 of a layer, against the measured 0.5), and the mean absolute error was 0.18 eV (20% of the mean size) in rev-vdW-DF2, 0.33 (37%) in r²SCAN+rVV10, 0.18 (21%) in optB88-vdW and 0.27 (30%) in RPBE. These are too few for a pass."], "members": [{"member": "none", "rev-vdW-DF2": 1.7, "r²SCAN+rVV10": 1.82, "optB88-vdW": 1.77, "RPBE": 2.12}, {"member": "O*, 20 in the cell, or 11.4 a nm²", "note": "The saddle's mode hardly changes the reacting Mo–C distance, so it's mainly another motion, such as a turn, a slide or an approach to the slab. Its own record lists doubts. ", "rev-vdW-DF2": 3.18, "r²SCAN+rVV10": 3.4, "optB88-vdW": 2.8, "RPBE": 3.01}], "agreement": {"margin": 0.05, "all methods but RPBE": {"on_each_member's_sign": {"agree": 2, "disagree": 0}, "on_each_pair's_order": {"agree": 1, "disagree": 0}}, "all methods": {"on_each_member's_sign": {"agree": 2, "disagree": 0}, "on_each_pair's_order": {"agree": 1, "disagree": 0}}, "r²SCAN+rVV10 against rev-vdW-DF2": {"on_each_member's_sign": {"agree": 2, "disagree": 0}, "on_each_pair's_order": {"agree": 1, "disagree": 0}, "mean_difference": 0.17, "mean_absolute_difference_as_percent_of_the_mean_size": 7.0, "mean_absolute_difference_in_changes_between_members_as_percent_of_their_mean_size": 6.8}, "optB88-vdW against rev-vdW-DF2": {"on_each_member's_sign": {"agree": 2, "disagree": 0}, "on_each_pair's_order": {"agree": 1, "disagree": 0}, "mean_difference": -0.155, "mean_absolute_difference_as_percent_of_the_mean_size": 9.2, "mean_absolute_difference_in_changes_between_members_as_percent_of_their_mean_size": 30.4}, "RPBE against rev-vdW-DF2": {"on_each_member's_sign": {"agree": 2, "disagree": 0}, "on_each_pair's_order": {"agree": 1, "disagree": 0}, "mean_difference": 0.125, "mean_absolute_difference_as_percent_of_the_mean_size": 12.1, "mean_absolute_difference_in_changes_between_members_as_percent_of_their_mean_size": 39.9}}}]}